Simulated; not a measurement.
{"formula": "ZrRhPd2", "space_group": "P4/mmm", "property": "plasma frequency and Fermi velocity", "method": {"name": "r²SCAN", "program": "The DFT code and BoltzTraP2 26.3.1", "known_error": "In our tests on 28 metals, its plasma frequencies missed the measured ones by 13% in the median and were mostly too high, most of all in the magnets Fe and FeSn, at 1.7 and 2.6 times the measured."}, "notes": ["BoltzTraP2 interpolated the bands from 720 irreducible k-points. The sums over the Fermi surface are at 300 K, without spin–orbit coupling. The plasma frequency is Drude's, unscreened. All electrons are taken to have one mean free path λ, which isn't calculated. Correlations that make electrons heavier are left out."], "values": {"plasma_frequency_eV": 4.37, "rms_fermi_velocity_1e5_m_per_s": 4.02, "resistivity_times_mean_free_path_1e-16_ohm_m2": 12.0, "lowest_plasma_frequency_eV": 4.11, "highest_plasma_frequency_eV": 4.85, "resistivity_times_mean_free_path_along_best_axis_1e-16_ohm_m2": 9.17, "resistivity_times_mean_free_path_along_worst_axis_1e-16_ohm_m2": 14.1}, "structure": {"cell": {"a": 3.934, "c": 4.058}, "sites": [["Zr", "1a", 0, 0, 0], ["Rh", "1c", 0.5, 0.5, 0], ["Pd", "2e", 0, 0.5, 0.5]], "relaxed_in": "r²SCAN", "starting_structure": "a calculated one from the Alexandria database"}, "ground_state": {"method": "r²SCAN", "program": "dft", "energy_above_hull_meV_per_atom": 28, "magnetic_order": "none"}, "notes_on_the_results": {"notes": ["The plasma frequency is 4.11 eV in the ab plane and 4.85 along c, with a root mean square of 4.37. On their own k-mesh, these sums have 0.71 states per eV and atom at the Fermi level.", "The resistivity times λ is 14.1 × 10⁻¹⁶ Ω m² in the ab plane and 9.17 along c, with a harmonic mean of 12.0."]}, "run_times": {"this_property": ["r²SCAN single point with band energies, 5 runs (4 atoms, 686 k-points): from 8 s (bands at 120 k-points) to 15 s (bands at 720 k-points) on 4 vCPUs (AMD EPYC), summing to 60 s.", "BoltzTraP2, band interpolation and Boltzmann transport, 3 runs (4 atoms, 5 bands): from 8 s (120 irreducible k-points) to 14 s (720 irreducible k-points) on 4 vCPUs (AMD EPYC), summing to 32 s.", "Together these used 6.1 vCPU-minutes."]}}